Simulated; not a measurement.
{"material": "amorphous Si₉₅Li₅ oxide", "family": "silicate glasses and oxynitrides", "design": {"base": "Si", "second": "Li", "second_percent": 5, "third": null, "third_percent": 0, "fourth": null, "fourth_percent": 0, "nitrogen": 0}, "nominal_atomic_percent": {"Li": 1.71, "O": 65.81, "Si": 32.48}, "method": "One cell of this glass, which learned potentials quenched from the melt and DFT then relaxed. One cell's values scatter about the glass's. Springs kept the hot anions from pairing. So fast a quench leaves more disorder than a real glass has, and the composition may really crystallise or unmix. VASP then calculated the cells in r²SCAN+rVV10 at one k-point, without spin. A cell counts as relaxed if no force is over 0.15 eV/Å. A learned potential proposes how the ions follow a strain or a field, and directions in which it slides are pinned. That can leave one cell's modulus a fifth too high. The moduli are Voigt's averages, an upper bound. Neighbours are counted within 1.32 times the cation's usual distance to its three nearest anions, and their means are over the cations. The mean bond length averages each kind of bond's median. The formation energy is from the elements' crystals and molecules, whose runs had their own cutoff and k-meshes, with no correction. The electrons' responses are plain r²SCAN's. The spectrum is of independent electrons on a finer mesh, with the empty bands raised by HSE06's shift. Tauc's line is fitted where α is 30,000 to 200,000 per cm, and no gap is given where it ends well below the cells' lowest transitions. The index is at 633 nm, from ε∞ in a finite field, with that spectrum's dispersion.", "check_against_measurements": {"summary": "Against measurements on dense films and bulk glasses of oxides and oxynitrides, this method's mean error, and its root-mean-square error in a change, were: density 1% low and 5% (45 cases); Young's modulus 18% low and 21% (29 cases); index 1% high and 3% (34 cases); dielectric constant κ 3% low and 37% (76 cases); Tauc gap 13% low and 23% (31 cases, and 1 with no value). Over amorphous materials of all sorts, they were 1% high and 2% for 50 bond lengths, and 1% high and 13% for 53 coordination numbers. No formation energy or thermal conductivity was compared.", "properties": {"density": {"bar": "met", "least_change_taken_as_resolved": "12%"}, "Young's modulus": {"bar": "missed, with an error in a change of 21% (23% among films), against a bar of 11% and 64% for predicting no change", "least_change_taken_as_resolved": "26%"}, "refractive index": {"bar": "missed, with an error in a change of 4.1% among films, against a bar of 3.5% and 19% for predicting no change", "least_change_taken_as_resolved": "7%"}, "dielectric constant κ": {"bar": "missed, with an error in a change of 37% (45% among films), against a bar of 15% and 90% for predicting no change", "least_change_taken_as_resolved": "45%"}, "Tauc gap": {"bar": "missed, with an error in a change of 23%, against a bar of 9% and 39% for predicting no change", "least_change_taken_as_resolved": "26%"}, "mean bond length": {"bar": "missed, with an error in a change of 2.7% among films, against a bar of 2% and 22% for predicting no change", "least_change_taken_as_resolved": "4%"}, "mean coordination number": {"bar": "missed, with an error in a change of 13% (15% among films), against a bar of 10% and 69% for predicting no change", "least_change_taken_as_resolved": "17%"}}}, "atoms_in_the_cell": {"Li": 2, "O": 67, "Si": 33}, "density_g_per_cm3": 2.216, "youngs_modulus_gpa": 71.865, "mean_coordination": 3.971, "mean_bond_length_angstrom": 1.628, "formation_energy_ev_per_atom": -2.976, "static_dielectric_constant": 3.857, "refractive_index": 1.466, "tauc_gap_ev": 8.048, "bulk_modulus_gpa": 39.478, "shear_modulus_gpa": 30.029, "electronic_dielectric_constant": 2.127, "hse06_gap_between_levels_at_gamma_ev": 6.134, "failures": [], "structure_from_the_learned_potential": {"cubic_cell_side_angstrom": 11.474, "positions_angstrom": {"Li": [[2.633, 8.641, 1.765], [2.513, 6.328, 1.317]], "O": [[3.519, 8.63, 7.737], [6.326, 6.092, 7.713], [2.226, 0.261, 7.8], [4.888, 10.839, 7.815], [4.18, 9.794, 5.466], [7.865, 9.334, 11.376], [2.266, 7.258, 9.56], [3.911, 5.644, 8.502], [6.432, 6.703, 1.304], [3.232, 10.908, 9.983], [6.506, 4.199, 1.779], [4.275, 6.29, 11.107], [2.266, 4.776, 10.292], [2.893, 3.922, 4.455], [8.836, 5.572, 1.516], [7.622, 5.743, 3.618], [5.289, 8.682, 0.184], [10.503, 3.392, 6.885], [11.031, 7.166, 2.366], [2.235, 0.072, 4.789], [1.209, 2.698, 11.168], [11.301, 4.053, 9.378], [8.796, 3.534, 8.67], [1.445, 5.288, 2.706], [10.14, 5.827, 7.963], [3.803, 4.167, 1.989], [9.562, 1.25, 2.989], [0.691, 9.409, 5.271], [0.636, 1.612, 6.327], [9.746, 10.572, 10.065], [5.98, 8.599, 6.882], [5.919, 10.67, 10.191], [5.367, 1.961, 2.109], [0.921, 6.857, 4.631], [8.679, 5.585, 5.889], [9.769, 1.676, 10.387], [1.433, 7.7, 0.689], [1.232, 7.547, 7.119], [11.454, 10.867, 3.233], [11.472, 1.072, 1.249], [9.477, 1.317, 5.568], [4.812, 1.437, 9.414], [10.236, 0.841, 8.0], [1.843, 2.744, 8.539], [4.775, 0.056, 3.666], [3.9, 7.329, 2.004], [1.266, 9.524, 8.831], [8.578, 3.405, 4.273], [10.377, 8.503, 0.132], [1.629, 2.744, 2.346], [7.183, 2.211, 10.286], [8.323, 7.683, 7.56], [5.714, 3.775, 8.774], [8.929, 4.033, 11.109], [0.579, 0.312, 9.863], [4.978, 3.25, 11.298], [10.921, 5.954, 0.042], [6.522, 8.169, 9.415], [10.837, 3.689, 1.355], [2.553, 9.791, 3.305], [10.41, 5.216, 3.946], [10.339, 7.668, 6.011], [7.2, 1.163, 4.011], [9.617, 10.707, 1.29], [5.112, 2.522, 4.651], [4.747, 4.434, 6.36], [3.236, 2.266, 6.436]], "Si": [[9.36, 6.697, 6.842], [11.373, 7.384, 0.754], [8.687, 1.8, 4.224], [0.178, 6.114, 3.408], [10.457, 0.455, 9.57], [1.215, 10.419, 4.133], [4.95, 7.237, 0.852], [0.438, 7.889, 5.767], [4.641, 9.484, 6.972], [1.306, 3.573, 9.819], [5.67, 2.681, 9.949], [6.76, 7.634, 7.916], [9.414, 9.768, 11.449], [4.698, 11.311, 9.359], [2.071, 8.227, 8.309], [10.543, 1.774, 6.695], [0.532, 2.582, 1.148], [1.816, 10.996, 9.177], [3.225, 6.017, 9.906], [6.431, 9.207, 10.661], [5.191, 4.964, 7.823], [8.848, 4.999, 4.398], [8.658, 2.822, 10.114], [1.965, 1.746, 7.25], [3.573, 10.698, 4.301], [2.461, 4.012, 2.908], [5.15, 3.414, 1.42], [5.65, 1.422, 3.609], [3.991, 3.31, 5.486], [10.188, 4.245, 8.219], [9.924, 4.818, 0.61], [10.503, 0.216, 2.197], [7.31, 5.581, 2.031]]}}, "structure_relaxed_by_dft": {"cubic_cell_side_angstrom": 11.468, "positions_angstrom": {"Li": [[2.64, 8.656, 1.751], [2.524, 6.314, 1.32]], "O": [[3.526, 8.637, 7.764], [6.334, 6.092, 7.709], [2.218, 0.25, 7.786], [4.886, 10.846, 7.801], [4.154, 9.777, 5.467], [7.858, 9.327, 11.369], [2.259, 7.252, 9.564], [3.921, 5.655, 8.505], [6.431, 6.695, 1.297], [3.228, 10.894, 9.972], [6.495, 4.197, 1.806], [4.257, 6.287, 11.121], [2.271, 4.761, 10.275], [2.886, 3.93, 4.461], [8.831, 5.552, 1.524], [7.62, 5.758, 3.627], [5.279, 8.677, 0.185], [10.505, 3.398, 6.876], [11.021, 7.163, 2.356], [2.232, 0.084, 4.79], [1.225, 2.688, 11.168], [11.291, 4.029, 9.382], [8.791, 3.529, 8.661], [1.437, 5.281, 2.696], [10.14, 5.827, 7.976], [3.793, 4.163, 1.986], [9.558, 1.259, 2.979], [0.702, 9.407, 5.273], [0.641, 1.618, 6.304], [9.743, 10.563, 10.053], [5.976, 8.597, 6.876], [5.913, 10.665, 10.182], [5.355, 1.952, 2.094], [0.927, 6.86, 4.618], [8.685, 5.587, 5.898], [9.765, 1.675, 10.383], [1.438, 7.693, 0.685], [1.253, 7.537, 7.109], [11.436, 10.863, 3.242], [0.006, 1.057, 1.245], [9.467, 1.323, 5.563], [4.794, 1.442, 9.416], [10.248, 0.848, 7.994], [1.845, 2.73, 8.53], [4.775, 0.055, 3.676], [3.903, 7.329, 2.025], [1.252, 9.516, 8.826], [8.572, 3.411, 4.264], [10.369, 8.49, 0.117], [1.626, 2.733, 2.358], [7.174, 2.205, 10.278], [8.328, 7.691, 7.569], [5.711, 3.774, 8.762], [8.915, 4.033, 11.1], [0.584, 0.316, 9.865], [4.981, 3.271, 11.288], [10.915, 5.943, 0.042], [6.507, 8.161, 9.413], [10.831, 3.671, 1.346], [2.547, 9.795, 3.298], [10.405, 5.218, 3.947], [10.346, 7.665, 6.02], [7.196, 1.169, 4.002], [9.616, 10.695, 1.284], [5.107, 2.531, 4.632], [4.744, 4.439, 6.355], [3.249, 2.255, 6.428]], "Si": [[9.363, 6.7, 6.853], [11.367, 7.375, 0.744], [8.683, 1.805, 4.216], [0.177, 6.112, 3.401], [10.456, 0.457, 9.564], [1.211, 10.422, 4.135], [4.946, 7.235, 0.863], [0.45, 7.885, 5.764], [4.635, 9.482, 6.969], [1.308, 3.556, 9.813], [5.662, 2.684, 9.941], [6.761, 7.635, 7.911], [9.408, 9.759, 11.436], [4.694, 11.31, 9.349], [2.07, 8.221, 8.312], [10.543, 1.777, 6.683], [0.538, 2.568, 1.149], [1.809, 10.987, 9.169], [3.22, 6.012, 9.908], [6.422, 9.203, 10.655], [5.192, 4.969, 7.816], [8.844, 5.003, 4.403], [8.65, 2.818, 10.108], [1.97, 1.74, 7.235], [3.566, 10.694, 4.302], [2.454, 4.008, 2.912], [5.143, 3.414, 1.42], [5.647, 1.424, 3.598], [3.992, 3.313, 5.481], [10.186, 4.24, 8.217], [9.918, 4.805, 0.61], [10.493, 0.215, 2.194], [7.306, 5.579, 2.042]]}}, "run_times": ["melt and quench on the learned potential PET-MAD-S 1.6 (with VASP's single points, to correct its pressure), 4 runs (99 to 102 atoms): 5,007 to 5,578 s each on 4 vCPUs (AMD EPYC, Intel Xeon).", "r²SCAN+rVV10 relaxation in VASP, 6 runs (99 to 102 atoms): 277 to 746 s each on 16 vCPUs (AMD EPYC, Intel Xeon).", "r²SCAN response to a field in VASP, 4 runs (99 to 102 atoms): 1,047 to 1,710 s each on 16 vCPUs (AMD EPYC, Intel Xeon).", "r²SCAN+rVV10 force constants in VASP, 4 runs (99 to 102 atoms): 393 to 779 s each on 16 vCPUs (AMD EPYC, Intel Xeon).", "r²SCAN+rVV10 elastic constants in VASP, 6 runs (99 to 102 atoms): 708 to 1,124 s each on 16 vCPUs (AMD EPYC, Intel Xeon).", "HSE06 levels in VASP, 4 runs (99 to 102 atoms): 110 to 184 s each on 16 vCPUs (AMD EPYC, Intel Xeon).", "r²SCAN optical spectrum in VASP, 4 runs (99 to 102 atoms): 369 to 601 s each on 16 vCPUs (AMD EPYC, Intel Xeon).", "melt and quench on the learned potential PET-MAD-S 1.6, 2 runs (99 atoms): 3,436 to 9,451 s each on 4 vCPUs (AMD EPYC, Intel Xeon).", "r²SCAN response to a field in VASP (again, by damped steps, as the Born charges had missed their sum rule), 3 runs (99 to 102 atoms): 1,494 to 2,213 s each on 16 vCPUs (AMD EPYC, Intel Xeon)."]}